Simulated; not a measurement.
{"formula": "Y3Pd3Ga8", "space_group": "Immm", "property": "plasma frequency and Fermi velocity", "method": {"name": "r²SCAN", "program": "The DFT code and BoltzTraP2 26.3.1", "known_error": "In our tests on 28 metals, its plasma frequencies missed the measured ones by 13% in the median and were mostly too high, most of all in the magnets Fe and FeSn, at 1.7 and 2.6 times the measured."}, "notes": ["BoltzTraP2 interpolated the bands from 372 irreducible k-points. The sums over the Fermi surface are at 300 K, without spin–orbit coupling. The plasma frequency is Drude's, unscreened. All electrons are taken to have one mean free path λ, which isn't calculated. Correlations that make electrons heavier are left out."], "values": {"plasma_frequency_eV": 3.11, "rms_fermi_velocity_1e5_m_per_s": 4.17, "resistivity_times_mean_free_path_1e-16_ohm_m2": 24.3, "lowest_plasma_frequency_eV": 2.77, "highest_plasma_frequency_eV": 3.44, "resistivity_times_mean_free_path_along_best_axis_1e-16_ohm_m2": 20.8, "resistivity_times_mean_free_path_along_worst_axis_1e-16_ohm_m2": 28.4}, "structure": {"cell": {"a": 4.195, "b": 9.809, "c": 12.266}, "sites": [["Y", "2a", 0, 0, 0], ["Y", "4i", 0, 0, 0.3171], ["Pd", "2d", 0.5, 0, 0.5], ["Pd", "4h", 0, 0.2133, 0.5], ["Ga", "8l", 0, 0.2808, 0.129], ["Ga", "8l", 0, 0.3712, 0.3344]], "relaxed_in": "r²SCAN", "starting_structure": "a calculated one from the Alexandria database"}, "ground_state": {"method": "r²SCAN", "program": "dft", "energy_above_hull_meV_per_atom": 0, "magnetic_order": "none"}, "notes_on_the_results": {"notes": ["The plasma frequency is 3.44 eV along a, 3.08 along b and 2.77 along c, with a root mean square of 3.11. On their own k-mesh, these sums have 0.38 states per eV and atom at the Fermi level.", "The resistivity times λ is 20.8 × 10⁻¹⁶ Ω m² along a, 24.8 along b and 28.4 along c, with a harmonic mean of 24.3."]}, "run_times": {"this_property": ["r²SCAN single point with band energies, 5 runs (14 atoms, 192 k-points): from 9 s (bands at 60 k-points) to 36 s (bands at 320 k-points) on 16 vCPUs (AMD EPYC), summing to 2.0 min.", "BoltzTraP2, band interpolation and Boltzmann transport, 3 runs (14 atoms, 5 bands): from 4 s (154 irreducible k-points) to 5 s (60 irreducible k-points) on 4 vCPUs (AMD EPYC), summing to 13 s.", "Together these used 33 vCPU-minutes."]}}